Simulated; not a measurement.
{"formula": "K2UAs2O9", "space_group": "Pmmn", "property": "spin–orbit splittings at the band edges", "method": {"name": "r²SCAN with spin–orbit coupling", "program": "dft", "known_error": "In our tests on 11 semiconductors with no atom heavier than tellurium, r²SCAN's split-off energies were typically 5% under the measured ones (in Carrier and Wei, arXiv:cond-mat/0403409), while its gaps are usually too narrow, and its spin splittings have had only one test against measurement (Sakano et al., arXiv:1205.3005)."}, "notes": ["The bands, and so the gap, were made self-consistent with spin–orbit coupling, with no atom moved.", "The crystal has an inversion, which with time reversal keeps every level twofold, so no band's spins are split.", "Coordinates of k are in the reciprocal axes of the conventional cell.", "The remaining notes are on the crystal's structure and ground state.", "Where empty 5f levels set the gap, that in r²SCAN can be far narrower than a hybrid functional's, and we haven't tested it against measurement.", "With spin–orbit coupling a gap in r²SCAN is usually too narrow, so it needn't be nearer the real one than the gap without."], "caution": "The crystal's structure or ground state is in some doubt; see the notes after the results.", "structure": {"origin_choice": 2, "cell": {"a": 12.572, "b": 13.381, "c": 5.586}, "sites": [["K", "4e", 0.25, 0.0836, 0.4924], ["K", "4f", 0.5804, 0.25, 0.4787], ["U", "4c", 0, 0, 0], ["As", "4e", 0.25, 0.631, 0.0358], ["As", "4f", 0.1212, 0.25, 0.0095], ["O", "2a", 0.25, 0.25, 0.1422], ["O", "2b", 0.25, 0.75, 0.1765], ["O", "4e", 0.25, 0.6395, 0.7443], ["O", "4f", 0.1252, 0.25, 0.7168], ["O", "8g", 0.0647, 0.1497, 0.1435], ["O", "8g", 0.0731, 0.0181, 0.7284], ["O", "8g", 0.1418, 0.5799, 0.168]], "relaxed_in": "r²SCAN", "starting_structure": "a calculated one from the Materials Project"}, "values": {"r²SCAN_gap_without_the_coupling_eV": 2.83, "r²SCAN_gap_with_the_coupling_eV": 2.56, "valence_top_at": "zone-boundary point k = (0, 0, 0.5)", "conduction_bottom_at": "zone-boundary point k = (0, 0, 0.5)", "valence_spin_splitting_meV": 0, "valence_spin_splitting_coefficient_α_eV_Å": 0, "conduction_spin_splitting_meV": 0, "conduction_spin_splitting_coefficient_α_eV_Å": 0}, "ground_state": {"method": "r²SCAN", "program": "dft", "energy_above_hull_meV_per_atom": 0, "magnetic_order": "none"}, "notes_on_the_results": {"notes": ["Without the coupling, neither edge is a threefold level that lies clear of the other bands, so no split-off energy is given.", "The remaining notes are on the crystal's structure and ground state.", "The ground state's band edges weren't searched for again with spin–orbit coupling, so its gap with that may be too wide."]}, "run_times": {"this_property": ["r²SCAN+SOC single point with band energies (56 atoms, 12 k-points, with a search for the band edges over many further k-points): 86 s on 16 vCPUs (AMD EPYC)."]}}